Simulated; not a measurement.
{"step": "CH3CH2OH* → CH3CHOH* + H*", "covered_by": "Br*, 6 in the cell, or 5.3 a nm²", "face": "Mo(110)", "about": "Part of a network of reactions for the thermal atomic layer deposition of Mo on itself. The slab was cut from the crystal at rev-vdW-DF2's lattice (a = 3.149 Å), and is 6.7 Å thick, with its lowest 50% of atoms held. In rev-vdW-DF2's tests of this slab with Cl, CO and an adatom, a finer k-mesh than the energies' moved an energy of adsorption by up to 0.03 eV (1.5%), a wider cell (where the site was the same) by 0.02 eV (0.8%), and more held layers by 0.02 eV (0.9%), where the percentages are of those energies' mean size. ", "method": "Plane-wave PAW DFT in our DFT code. rev-vdW-DF2 made the structures and vibrations, from starts that learned potentials proposed, and r²SCAN+rVV10, optB88-vdW and RPBE are single points on those structures. optB88-vdW is close kin to rev-vdW-DF2, so their agreement shows little. RPBE has no dispersion, so it binds large fragments too weakly, to the slab and to each other. A star marks what is adsorbed. Energies are electronic, with no zero-point energy unless they say so. PET-MAD ran with D3 dispersion. The slab is Mo64, with its lowest 32 atoms held, in a cell of 1.12 nm² by 25 Å, with a dipole correction. Its k-mesh is 2×2 shifted for structures and 3×3 for energies, which are extrapolated from a Gaussian smearing of 0.2 eV. Each energy had a search for lower electronic states. rev-vdW-DF2's also tested for a magnet, and the other methods have spin only where it found one. In a bond or a structure the slab's atoms are marked (s) and the layer's (l), and z is from the slab's highest atom under the layer alone. Atoms count as bonded within 1.22 times the sum of their covalent radii plus 0.1 Å, and hollows of different stacking aren't told apart. Wavenumbers are with the slab held still, so by the reduced mass the stretch of a bond to one of its atoms is too low, by up to about half where that atom is much the lighter. The layer is held still too, so the stretch of a heavy atom's bond to one of its light atoms can be several times too low. The layer's copies are spectators, and whatever the equation names is added to them. Every structure has that same count, which stay whole on the slab but are arranged anew, and its energy is taken against the layer alone, as its own search arranged it, which needn't be the lowest way. What is added can squeeze the spectators into the rest of a small cell, which can cost more than on a wide face at this coverage. Only a metal atom that is added, bare or in a complex, may bond to spectators, and not if one of its ligands is their like. Any other bond to one counts as another species, and so as another step. Whether such a layer would form, or last at a process's temperature, isn't tested here. Each reactant and product is at its lowest found, in a cell of its own with the whole layer.", "the_layer_alone_in_rev-vdW-DF2": {"copies_by_their_bonds": {"Br to 3 Mo": 6}}, "search": "The learned potential PET-MAD began 18 scans and 40 guesses with the bonds half made, tried tops in 112 further arrangements of the spectators, and refined the lowest. DFT tried 3 of its lowest paths, and a lower one may exist. Moves between sites, of the spectators too, are taken to be faster than the step.", "known_errors": ["Against 15 barriers of small molecules on Ru, Rh, Ir and NiAl, derived from measurements (three are those of functionals that match molecular beams, one of them RPBE), the mean absolute error was 0.41 eV (46% of the mean size) in rev-vdW-DF2, 0.50 (55%) in r²SCAN+rVV10, 0.35 (39%) in optB88-vdW and 0.16 (18%) in RPBE. On average rev-vdW-DF2 put the 7 from the gas 0.56 eV (77%) too low, the 5 splittings on the surface 0.29 eV (31%) too low and the 3 recombinations 0.28 eV (22%) too high. In rev-vdW-DF2, 29 differences between them of over 0.2 eV (0.87 on average) were 58% off, and 86% had the right sign. So rev-vdW-DF2 missed our pass mark (0.2 eV and 25%, with differences under 50% off and 85% right in sign). RPBE met it. Trends between faces are barely tested. No measured case had a halogen, a precursor or a large ligand, or was on Mo or a silicide.", "That check is of clean faces. Among spectators only two values were checked, water's binding among O on Ru and CO's barrier to burning among O on Rh (with 0.44 of a layer, against the measured 0.5), and the mean absolute error was 0.18 eV (20% of the mean size) in rev-vdW-DF2, 0.33 (37%) in r²SCAN+rVV10, 0.18 (21%) in optB88-vdW and 0.27 (30%) in RPBE. These are too few for a pass.", "A lower arrangement may exist. A fragment that is no step's reactant has seldom had such a start.", "Of 161 random states and tops on covered faces, a search twice as long from another seed found one lower by over 0.1 eV for 29 (18%), by 1.12 eV at most, and only a higher one for 25. It found one for 1 of the 2 that had none.", "In 14 random cases with no spin in the narrower cells, VASP's r²SCAN+rVV10 gave the saddles' heights over their two ends within 0.008 eV of this program's on average (1.0% of their mean size), and 0.04 eV at worst."], "outcome": "The top is a saddle that was converged on DFT's forces, with a negative curvature along its mode. DFT relaxations from its two sides gave the structures before and after it. Those could stop at 0.05 eV/Å, so either may be a shelf and no true minimum.", "top_above_the_reactants_eV": {"covered": {"rev-vdW-DF2": 0.9, "r²SCAN+rVV10": 0.97, "optB88-vdW": 0.97, "RPBE": 1.29, "range": "0.39 eV, 38% of their mean size (0.07 eV without RPBE)"}, "clean": {"rev-vdW-DF2": 0.66, "r²SCAN+rVV10": 0.69, "optB88-vdW": 0.74, "RPBE": 0.78}}, "top_above_the_free_molecule_eV": {"covered": {"rev-vdW-DF2": 0.15, "r²SCAN+rVV10": 0.07, "optB88-vdW": 0.14, "RPBE": 1.33, "range": "1.26 eV, 298% of their mean size (0.08 eV without RPBE)", "signs": "agree"}, "clean": {"rev-vdW-DF2": -0.27, "r²SCAN+rVV10": -0.38, "optB88-vdW": -0.22, "RPBE": 0.65}}, "top_above_the_products_eV": {"covered": {"rev-vdW-DF2": 0.82, "r²SCAN+rVV10": 0.92, "optB88-vdW": 0.78, "RPBE": 0.72, "range": "0.20 eV, 25% of their mean size (0.14 eV without RPBE)"}, "clean": {"rev-vdW-DF2": 1.12, "r²SCAN+rVV10": 1.24, "optB88-vdW": 1.12, "RPBE": 1.01}}, "reaction_energy_eV": {"covered": {"rev-vdW-DF2": 0.08, "r²SCAN+rVV10": 0.05, "optB88-vdW": 0.19, "RPBE": 0.57, "range": "0.52 eV, 234% of their mean size (0.14 eV without RPBE)", "signs": "agree"}, "clean": {"rev-vdW-DF2": -0.47, "r²SCAN+rVV10": -0.54, "optB88-vdW": -0.39, "RPBE": -0.23}}, "rise_of_the_top_from_the_clean_face_eV": {"rev-vdW-DF2": 0.41, "r²SCAN+rVV10": 0.46, "optB88-vdW": 0.36, "RPBE": 0.68, "range": "0.32 eV, 67% of their mean size (0.10 eV without RPBE)", "signs": "agree"}, "rates": {"about": "By transition-state theory, at kT/h over the highest in free energy of the top and the two sides, with no tunnelling, diffusion or count of equivalent paths. Where two fragments meet, a constant is per site, and is to be multiplied by both coverages. The adsorbate's atoms vibrate harmonically on a rigid slab, with imaginary modes and those under 50 cm⁻¹ raised to that, which understates the entropy of what is loosely bound. They leave out the layer's own vibrations and the entropy of its arrangements.", "°C": [200, 300, 400], "forward": {"rev-vdW-DF2_zero_point_change_to_the_top_eV": -0.17, "rev-vdW-DF2_prefactor_over_the_top_at_300_°C_per_s": "2.9e+11", "log10_rate_constant_per_s": {"rev-vdW-DF2": [3.7, 5.0, 6.0], "r²SCAN+rVV10": [2.9, 4.4, 5.5], "optB88-vdW": [3.0, 4.5, 5.5], "RPBE": [-0.5, 1.6, 3.1], "range": [4.2, 3.4, 2.9], "range_without_RPBE": [0.8, 0.6, 0.5]}}, "backward": {"rev-vdW-DF2_zero_point_change_to_the_top_eV": -0.01, "rev-vdW-DF2_prefactor_over_the_top_at_300_°C_per_s": "1.1e+13", "log10_rate_constant_per_s": {"rev-vdW-DF2": [4.3, 5.9, 7.0], "r²SCAN+rVV10": [3.2, 5.0, 6.2], "optB88-vdW": [4.8, 6.3, 7.3], "RPBE": [5.4, 6.8, 7.7], "range": [2.2, 1.8, 1.5], "range_without_RPBE": [1.6, 1.3, 1.1]}}, "from_the_gas": {"about": "Of an ideal gas that is trapped at every collision, and then either leaves or takes this step, on 15 sites a nm². It assumes a free way to where the path begins, which may be a ready hole in the layer, so the real chance may be orders of magnitude lower.", "collisions_per_site_and_s_at_10_Pa": [12000.0, 11000.0, 10000.0], "log10_chance_per_collision_if_the_way_in_is_free": {"rev-vdW-DF2": [-5.3, -5.1, -5.0], "r²SCAN+rVV10": [-4.5, -4.5, -4.5], "optB88-vdW": [-5.2, -5.1, -4.9], "RPBE": [-17.9, -15.5, -13.8], "range": [13.4, 11.0, 9.3], "range_without_RPBE": [0.8, 0.6, 0.5]}}}, "in_rev-vdW-DF2": {"apart": {"CH3CH2OH*": "O to 1 Mo", "CH3CHOH*": "C to 2 Mo; H to 1 Mo; O to 1 Mo", "H*": "H to 3 Mo"}, "along_the_path": {"before": {"eV_against_the_top_on_the_structures_mesh": -0.52, "parting_C5–H6_Å": 1.1, "bonded": "O to 1 Mo"}, "top": {"eV_against_the_top_on_the_structures_mesh": 0.0, "parting_C5–H6_Å": 1.51, "bonded": "C to 1 Mo; H to 1 Mo; O to 1 Mo"}, "after": {"eV_against_the_top_on_the_structures_mesh": -0.58, "parting_C5–H6_Å": 2.3, "bonded": "C to 1 Mo; H to 3 Mo; O to 1 Mo"}}, "at_the_top": {"bonds_to_the_slab_Å": {"C5–Mo(s)": [2.39], "H6–Mo(s)": [1.84], "O8–Mo(s)": [2.25]}, "own_bonds_Å": {"C1–H2": 1.1, "C1–H3": 1.1, "C1–H4": 1.1, "C1–C5": 1.51, "C5–H7": 1.1, "C5–O8": 1.45, "O8–H9": 0.99}, "bader_charge_e": -0.34, "bader_charges_e": {"C1": 0.03, "H2": 0.03, "H3": 0.01, "H4": 0.01, "C5": 0.21, "H6": -0.16, "H7": 0.06, "O8": -1.09, "H9": 0.57}, "work_function_eV": {"the_layer_alone": 4.43, "with_it": 4.17}, "wavenumbers_cm-1": "996i 100 133 195 208 249 276 361 467 600 728 794 888 1017 1046 1087 1228 1306 1353 1424 1433 1639 2920 2923 2985 3017 3287", "to_the_nearest_spectators_Å": ["H9–Br(l) 2.28", "H7–Br(l) 2.79", "H2–Br(l) 3.60"], "structure_Å": "C1 0.00 0.00 3.53; H2 -0.27 1.06 3.63; H3 -0.94 -0.58 3.50; H4 0.59 -0.30 4.41; C5 0.81 -0.18 2.27; H6 -0.38 -0.18 1.34; H7 1.71 0.47 2.29; O8 1.31 -1.54 2.12; H9 0.65 -2.18 2.49; Mo(s) 0.65 0.54 0.00; Mo(s) 1.71 -2.10 -0.02; Br(l) -1.12 -3.58 2.20; Br(l) 4.44 -0.09 2.07; Br(l) -0.64 4.33 2.18"}}, "doubts": ["The barrier to getting through the layer from the gas has no estimate here, and may be what limits this step."], "run_times": ["a search for a fragment's layers with the learned potential PET-MAD (78 atoms): 1,186 s on 16 vCPUs (AMD EPYC).", "anneals by molecular dynamics, and relaxations with a learned potential, and not DFT (70 atoms): 137 s on one shared H100.", "relaxations with a learned potential, and not DFT (70 atoms): 1 s on one shared H100.", "rev-vdW-DF2 relaxation of a slab in our DFT code, 5 runs (70 atoms): 35 to 64 s each on 16 vCPUs (AMD EPYC).", "rev-vdW-DF2 single point on a slab in our DFT code, with a search for lower electronic states, 4 runs (70 to 79 atoms): 18 to 619 s each on 16 vCPUs (AMD EPYC, Intel Xeon).", "a search for a fragment's poses with the learned potential PET-MAD (73 atoms): 307 s on 16 vCPUs (AMD EPYC).", "a search for a step's saddles with the learned potential PET-MAD, 2 runs (73 to 79 atoms): 495 to 2,099 s each on 16 vCPUs (AMD EPYC, Intel Xeon).", "a search for a fragment's poses among spectators with the learned potential PET-MAD (79 atoms): 335 s on 16 vCPUs (AMD EPYC).", "rev-vdW-DF2 search for a saddle and its ends in our DFT code, with the learned potential PET-MAD choosing the steps (79 atoms): 1,145 s on 16 vCPUs (AMD EPYC).", "r²SCAN+rVV10 single point on a slab in our DFT code, with a search for lower electronic states, 2 runs (70 to 79 atoms): 139 to 254 s each on 16 vCPUs (AMD EPYC).", "optB88-vdW single point on a slab in our DFT code, with a search for lower electronic states, 2 runs (70 to 79 atoms): 55 to 65 s each on 16 vCPUs (AMD EPYC, Intel Xeon).", "RPBE single point on a slab in our DFT code, with a search for lower electronic states, 2 runs (70 to 79 atoms): 48 s each on 16 vCPUs (AMD EPYC, Intel Xeon).", "rev-vdW-DF2 force constants of an adsorbate by finite differences in our DFT code, 2 runs (79 atoms): 727 to 739 s each on 16 vCPUs (AMD EPYC, Intel Xeon)."]}